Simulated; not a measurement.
{"formula": "YFe3(BO3)4", "space_group": "R32", "property": "band gap and magnetic moments under pressure", "method": {"name": "r²SCAN+U (U = 2.5 eV on Fe), from cells of slightly less and more volume with the shape and atoms relaxed, at 0 K", "program": "dft", "known_error": "In our tests of r²SCAN on nine mostly stiff crystals without moments, the gap's dE/d ln V was on average 1.0 eV from the measured one and its dE/dP 7 meV per GPa, though a soft crystal's error per GPa can be many times that, and those tests say nothing of a magnet's slopes."}, "notes": ["The remaining notes are on the crystal's structure and ground state.", "In our tests on oxides, the gap in r²SCAN with a U missed measured ones by 0.5 eV on average, and was about as often too wide as too narrow.", "r²SCAN+U can choose the wrong magnetic order, or give one to a crystal that really has none."], "structure": {"cell": {"a": 9.555, "c": 7.577}, "sites": [["Y", "3a", 0, 0, 0], ["Fe", "9d", 0.5481, 0, 0], ["B", "3b", 0, 0, 0.5], ["B", "9e", 0.4499, 0, 0.5], ["O", "9e", 0.5933, 0, 0.5], ["O", "9e", 0.8561, 0, 0.5], ["O", "18f", 0.0229, 0.2094, 0.1808]], "relaxed_in": "r²SCAN+U (U = 2.5 eV on Fe)", "starting_structure": "a calculated one from the Materials Project"}, "values": {"gap_slope_with_pressure_meV_per_GPa": 15.2, "gap_slope_with_log_volume_eV": -2.65, "least_direct_gap_slope_with_log_volume_eV": -2.68, "log_moment_slope_with_log_volume": 0.04, "hydrostatic_bulk_modulus_GPa": 174}, "ground_state": {"method": "r²SCAN+U", "program": "dft", "energy_above_hull_meV_per_atom": 17, "band_gap_eV": 2.69, "magnetic_order": "antiferromagnetic"}, "notes_on_the_results": {"notes": ["With 2% less and more volume (steps of 0.02 in ln V), and the shape and atoms relaxed, in the same magnetic order, the pressure changes by +3.62 and −3.33 GPa, which is a bulk modulus of 174 GPa. Each 1% of volume changes a by 0.21% and c by 0.58%.", "The r²SCAN+U gap changes by +50 meV when squeezed and by −56 meV when stretched, so dE/d ln V is −2.65 eV and dE/dP is 15.2 meV per GPa.", "The least direct gap changes by +51 meV when squeezed and by −57 meV when stretched, so its dE/d ln V is −2.68 eV and its dE/dP is 15.4 meV per GPa.", "The integral of the spin density's size, which is 0.71 μB per atom, changes by −0.08% when squeezed and by +0.07% when stretched, so d ln m/d ln V is 0.04."]}, "run_times": {"this_property": ["r²SCAN+U relaxation in a fixed cell, 5 runs (40 atoms, 108 k-points, spin-polarised): from 25 s (2 steps) to 49 s (5 steps) on 16 vCPUs (AMD EPYC), summing to 3.0 min.", "r²SCAN+U single point with band energies, 3 runs (40 atoms, 108 k-points, bands at 25 k-points, spin-polarised): 28 to 51 s each on 16 vCPUs (AMD EPYC), summing to 2.1 min.", "Together these used 81 vCPU-minutes."]}}